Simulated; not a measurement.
{"property": "core-level binding energies and their shifts (XPS)", "surface": "bare monoclinic HfO₂(001)", "species": "SiH(NMe2)3 (tris(dimethylamino)silane), after a reaction on the surface. It is split into C4H13N2Si (bonded to the surface's Hf and O) and C2H6N (bonded to the surface's Hf). Within the adsorbate 1 Si–N bond opened. Within the slab 2 Hf–O bonds opened and 2 Hf–O bonds formed.", "structure_from": "r²SCAN+rVV10 in our DFT code relaxed it, after a search with a learned potential. That search was for the whole adsorbate and met this product on the way, so other products may lie lower, and the barrier to it wasn't calculated. In that functional it lies at -3.47 eV from the clean slab and the free adsorbate.", "series": ["Core levels of the products of the adsorption of the dimethylaminosilanes on bare monoclinic HfO₂(001), changing the number of amino groups", "Core levels of the products of the adsorption of SiH(NMe2)3 on monoclinic HfO₂(001), changing how the surface is ended"], "slab": "The slab was cut from the bulk crystal, with 4 trilayers, of which the lowest is held. Its back is bare and relaxed. Here its cell has 64 O, 32 Hf, Si, 19 H, 6 C and 3 N in all, on 1.06 nm², which makes 0.95 of the added species per nm². The clean face is metastable, as a rearranged form of a slab of 96 atoms lies about 0.4 eV lower in r²SCAN+rVV10.", "definition": "A binding energy is the energy that takes one electron out of that atom's core shell, with the other electrons relaxed and the nuclei held, as in the main line of an X-ray photoelectron spectrum (XPS). It counts from the clean face's vacuum level, with the substrate's own lines held where they are on the clean face, as spectra are aligned in practice. A measured spectrum counts from the sample's Fermi level, and so lies several eV lower, so it's the distances between the lines here, the substrate's included, that compare with one. A shift is this line less the other, so that a positive one is a higher binding energy. Its initial-state part is the change in the depth of the shell's Kohn–Sham level without a hole, and its final-state part is the rest, which is negative where the hole is better screened. Satellites, multiplets and vibrations are left out.", "method": "Plane-wave PAW DFT in VASP 6.6.1, in r²SCAN, HSE06 and PBEsol, all on that one structure, with a cutoff of 450 eV, real-space projectors, Gaussian smearing of 0.05 eV, the Γ point, and the Coulomb kernel cut off across the vacuum. The PAW files are O, Hf_sv_GW, Si_GW, H, C and N_GW. Each energy is the difference of two self-consistent total energies, with and without the hole (ΔSCF). The hole is spherical and has no spin, and the rest of the core is frozen. The runs have no spin. The electron leaves the slab. Our own classical correction turns the thin slab, with a hole in every cell, into a thick solid with one hole. It treats the hole as a charge in a layered dielectric (after Komsa and Pasquarello, Phys. Rev. Lett. 110, 095505, 2013), whose permittivity is the slab's own answer to a field in r²SCAN. With a hole the bands' fillings are held, with few or no empty bands, so VASP's warnings of too few bands and of their order are expected. The energy is minimised until a step gains under 3 meV, or for at most 16 steps (twice, if those still gain over 30), in PBEsol from the ground state's orbitals, and then in each other functional from the last one's. That aims at the state which grows out of the ground state, though where the hole pulls an empty level down, electrons can drift into it. Charges are Bader's, from critic2, and count the hole's own. They're only a rough guide to a shift, since a hole makes its atom's basin swell, and the border between two atoms of one element moves easily. So a species' gain of Bader electrons overstates what the hole draws from the slab, most of all where its atom is bonded to the surface. A bond here is a distance within about 0.4 Å of the sum of two covalent radii. For H that is 0.3 Å, so a line's fragment may be named without an H that bridges to the surface.", "scale": "The calculation gives only differences, so each functional is made to match one measured line of each element, which no shift depends on: Si 2p3/2 at 107.1 eV in SiH4 gas (our estimate from the 107.3 eV that Ozaki et al., 2016 give for Si 2p, which we take for the doublet's centre); N 1s at 405.52 eV in NH3 gas (as given by Jana and Herbert, 2023); C 1s at 290.84 eV in CH4 gas (as given by Wang and Chong, 2025); Hf 4f7/2 at 14.2 eV from the Fermi level in hafnium (as given by the X-Ray Data Booklet), with HSE06 made to match r²SCAN on HfCl4 gas instead; O 1s at 539.9 eV in H2O gas (as given by Ozaki et al., 2016). ", "known_errors": "Our lab check was on OH, water and small molecules on oxides, half of them on TiO₂. r²SCAN missed 14 measured shifts between two lines of one element in one sample by 0.30 eV on average, or 11% of their mean size (HSE06 by 0.31 eV and PBEsol by 0.29 eV), and by 1.1 at most, and had the right sign in 14 of the 14 of 0.2 eV or more. It missed 4 distances between lines of unlike elements by 0.34 eV on average, or 0.16% (HSE06 by 0.26 eV and PBEsol by 0.53 eV), and by 0.5 at most. That met our own marks. It had no case like this one, with such a species on this sort of substrate, so these values' errors may be larger. A transition metal's own line in a compound is less sure: r²SCAN missed 6 measured shifts of Ti, Cr, Fe and Co between gases by 0.45 eV on average, or 18% (HSE06 by 0.30 eV). The scale of Hf is set in a metallic crystal, and carries over to other materials less well. On such scales r²SCAN's binding energies of gases were off from measurements by -0.1 to +0.1 eV for Sn, -1.2 to -0.3 eV for Ti, -1.1 to -0.3 eV for Cr, +0.3 to +0.4 eV for Fe and +0.2 to +0.9 eV for Co (at most 0.3%), and no other element was tested. A distance between such a line and another element's has that error too, and shifts between like compounds should be surer. On the molecules by which we chose the PAW files, r²SCAN's shifts differed on average from those of all-electron PySCF, whose whole core relaxes, by 0.18 eV for Si (7%; 6 molecules; 0.11 eV in the final-state part alone), 0.04 eV for N (1%; 8 molecules; 0.02 eV in the final-state part alone), 0.05 eV for C (1%; 10 molecules; 0.03 eV in the final-state part alone), 0.04 eV for Hf (2%; 3 molecules; 0.25 eV in the final-state part alone) and 0.03 eV for O (2%; 8 molecules; 0.05 eV in the final-state part alone). In tests on a few insulators and semiconductors, a line moved by 0.03 eV on average and 0.16 at most with the holes twice as far apart, at the same coverage (21 holes, in PBEsol); by 0.03 eV on average and 0.10 at most with a thicker slab (9 holes, in PBEsol); by 0.01 eV on average and 0.08 at most with a finer k-mesh (15 holes, in PBEsol); by 0.03 eV on average and 0.13 at most with a cutoff of 600 eV and exact projectors (9 holes, in r²SCAN). Between our thin slabs of one compound, the distance of the substrate's own lines from each other varies by up to about 0.4 eV (0.7 in SrTiO₃). No shift of a surface species from a free molecule was checked against measurements, and such a one also has the error of the face's vacuum level. The lines are for this coverage, and include the field of the species in the other cells. In three PBEsol tests outside metals, a quarter of the coverage moved a line by 0.14 to 0.37 eV, or 14 to 27% of the species' change to the vacuum level. A line also depends on its structure: bonds 0.02 Å shorter moved one molecule's Hf 4f by 0.22 eV.", "not_calculated": "The lines of 2 further sorts of atom in or beside the species.", "substrate": {"about": "Its own lines are of a hole on one atom near the clean slab's middle, which is only 5 Å under its outermost atoms, moved by their initial-state shifts to the mean of that element's atoms there.", "binding_energy_eV": {"Hf 4f7/2": {"r²SCAN": 22.11, "HSE06": 22.1, "PBEsol": 21.76}, "O 1s": {"r²SCAN": 536.05, "HSE06": 536.04, "PBEsol": 536.18}}, "standard_deviation_of_those_atoms'_levels_in_r²SCAN_eV": {"Hf": 0.02, "O": 0.19}, "electronic_permittivity_in_the_slab's_middle_in_r²SCAN": 4.2, "change_of_the_vacuum_level_from_the_clean_face's_in_r²SCAN_eV": -1.02}, "lines": [{"line": "Si 2p3/2", "atom": "Si1", "which_is": "Si in C4H13N2Si, bonded to H and 2 N, and to O of the surface", "atoms_like_it_with_itself": 1, "bond_lengths_ang": {"H": [1.48], "N": [1.71, 1.82], "surface O": [1.61]}, "height_over_the_clean_face's_outermost_heavy_atom_ang": 1.6, "binding_energy_eV": {"r²SCAN": 106.74, "HSE06": 106.79, "PBEsol": 106.65}, "shifts": [{"from": "free SiH(NMe2)3's Si bonded to H and 3 N", "eV": {"r²SCAN": 0.58, "HSE06": 0.58, "PBEsol": 0.56}, "initial-state_part_in_r²SCAN_eV": 1.61, "final-state_part_in_r²SCAN_eV": -1.03}], "in_r²SCAN": {"bader_charge_without_and_with_the_hole_e": [3.0, 2.79], "species'_gain_of_bader_electrons_with_the_hole": 0.3, "correction_for_the_hole's_images_already_included_eV": 3.41}}, {"line": "N 1s", "atom": "N2", "which_is": "N in C2H6N, bonded to 2 C, and to Hf of the surface", "atoms_like_it_with_itself": 1, "bond_lengths_ang": {"C": [1.45, 1.45], "surface Hf": [2.03]}, "height_over_the_clean_face's_outermost_heavy_atom_ang": 0.9, "binding_energy_eV": {"r²SCAN": 402.99, "HSE06": 403.0, "PBEsol": 403.16}, "shifts": [{"from": "free SiH(NMe2)3's N bonded to 2 C and Si", "eV": {"r²SCAN": -0.75, "HSE06": -0.79, "PBEsol": -0.75}, "initial-state_part_in_r²SCAN_eV": 0.85, "final-state_part_in_r²SCAN_eV": -1.6}], "in_r²SCAN": {"bader_charge_without_and_with_the_hole_e": [-1.31, -1.2], "species'_gain_of_bader_electrons_with_the_hole": 0.3, "correction_for_the_hole's_images_already_included_eV": 3.26}}, {"line": "C 1s", "atom": "C3", "which_is": "C in C2H6N, bonded to 3 H and N", "atoms_like_it_with_itself": 2, "bond_lengths_ang": {"H": [1.09, 1.1, 1.1], "N": [1.45]}, "height_over_the_clean_face's_outermost_heavy_atom_ang": 2.1, "binding_energy_eV": {"r²SCAN": 290.63, "HSE06": 290.64, "PBEsol": 290.61}, "shifts": [{"from": "free SiH(NMe2)3's C bonded to 3 H and N", "eV": {"r²SCAN": -0.5, "HSE06": -0.5, "PBEsol": -0.5}, "initial-state_part_in_r²SCAN_eV": 0.68, "final-state_part_in_r²SCAN_eV": -1.18}], "in_r²SCAN": {"bader_charge_without_and_with_the_hole_e": [0.38, -0.76], "species'_gain_of_bader_electrons_with_the_hole": 0.2, "range_of_the_like_atoms'_initial-state_shifts_from_this_one_eV": [0.0, 0.2], "correction_for_the_hole's_images_already_included_eV": 3.42}}, {"line": "N 1s", "atom": "N4", "which_is": "N in C4H13N2Si, bonded to 2 C and Si, and to Hf of the surface", "atoms_like_it_with_itself": 1, "bond_lengths_ang": {"C": [1.49, 1.49], "Si": [1.82], "surface Hf": [2.39]}, "height_over_the_clean_face's_outermost_heavy_atom_ang": 1.5, "binding_energy_eV": {"r²SCAN": 404.46, "HSE06": 404.55, "PBEsol": 404.6}, "shifts": [{"from": "free SiH(NMe2)3's N bonded to 2 C and Si", "eV": {"r²SCAN": 0.71, "HSE06": 0.76, "PBEsol": 0.69}, "initial-state_part_in_r²SCAN_eV": 2.08, "final-state_part_in_r²SCAN_eV": -1.37}], "in_r²SCAN": {"bader_charge_without_and_with_the_hole_e": [-1.5, -1.32], "species'_gain_of_bader_electrons_with_the_hole": 0.21, "correction_for_the_hole's_images_already_included_eV": 3.38}}, {"line": "N 1s", "atom": "N5", "which_is": "N in C4H13N2Si, bonded to 2 C and Si", "atoms_like_it_with_itself": 1, "bond_lengths_ang": {"C": [1.45, 1.45], "Si": [1.71]}, "height_over_the_clean_face's_outermost_heavy_atom_ang": 3.1, "binding_energy_eV": {"r²SCAN": 404.04, "HSE06": 404.06, "PBEsol": 404.2}, "shifts": [{"from": "free SiH(NMe2)3's N bonded to 2 C and Si", "eV": {"r²SCAN": 0.29, "HSE06": 0.27, "PBEsol": 0.29}, "initial-state_part_in_r²SCAN_eV": 1.24, "final-state_part_in_r²SCAN_eV": -0.95}], "in_r²SCAN": {"bader_charge_without_and_with_the_hole_e": [-1.57, -1.34], "species'_gain_of_bader_electrons_with_the_hole": 0.18, "correction_for_the_hole's_images_already_included_eV": 3.63}}, {"line": "C 1s", "atom": "C6", "which_is": "C in C4H13N2Si, bonded to 3 H and N", "atoms_like_it_with_itself": 4, "bond_lengths_ang": {"H": [1.09, 1.1, 1.1], "N": [1.45]}, "height_over_the_clean_face's_outermost_heavy_atom_ang": 3.3, "binding_energy_eV": {"r²SCAN": 291.31, "HSE06": 291.32, "PBEsol": 291.28}, "shifts": [{"from": "free SiH(NMe2)3's C bonded to 3 H and N", "eV": {"r²SCAN": 0.18, "HSE06": 0.18, "PBEsol": 0.17}, "initial-state_part_in_r²SCAN_eV": 1.06, "final-state_part_in_r²SCAN_eV": -0.88}], "in_r²SCAN": {"bader_charge_without_and_with_the_hole_e": [0.48, -0.75], "species'_gain_of_bader_electrons_with_the_hole": 0.14, "range_of_the_like_atoms'_initial-state_shifts_from_this_one_eV": [-0.27, 0.19], "correction_for_the_hole's_images_already_included_eV": 3.68}}, {"line": "Hf 4f7/2", "atom": "Hf7", "which_is": "surface Hf bonded to 4 O, and to N of the species", "atoms_like_it_with_itself": 1, "bond_lengths_ang": {"O": [1.99, 2.06, 2.08, 2.26], "species N": [2.03]}, "height_over_the_clean_face's_outermost_heavy_atom_ang": -1.0, "binding_energy_eV": {"r²SCAN": 21.87, "HSE06": 21.88, "PBEsol": 21.54}, "shifts": [{"from": "the substrate's own line", "eV": {"r²SCAN": -0.24, "HSE06": -0.22, "PBEsol": -0.21}, "initial-state_part_in_r²SCAN_eV": -0.26, "final-state_part_in_r²SCAN_eV": 0.02}], "in_r²SCAN": {"bader_charge_without_and_with_the_hole_e": [2.53, 2.62], "correction_for_the_hole's_images_already_included_eV": 3.12}}, {"line": "O 1s", "atom": "O8", "which_is": "surface O bonded to Hf, and to Si of the species", "atoms_like_it_with_itself": 1, "bond_lengths_ang": {"Hf": [1.99], "species Si": [1.61]}, "height_over_the_clean_face's_outermost_heavy_atom_ang": 0.4, "binding_energy_eV": {"r²SCAN": 536.27, "HSE06": 536.2, "PBEsol": 536.34}, "shifts": [{"from": "the substrate's own line", "eV": {"r²SCAN": 0.22, "HSE06": 0.15, "PBEsol": 0.16}, "initial-state_part_in_r²SCAN_eV": -0.39, "final-state_part_in_r²SCAN_eV": 0.61}], "in_r²SCAN": {"bader_charge_without_and_with_the_hole_e": [-1.48, -0.85], "correction_for_the_hole's_images_already_included_eV": 3.25}}, {"line": "Hf 4f7/2", "atom": "Hf9", "which_is": "surface Hf bonded to 5 O, and to N of the species", "atoms_like_it_with_itself": 1, "bond_lengths_ang": {"O": [2.02, 2.06, 2.08, 2.11, 2.25], "species N": [2.39]}, "height_over_the_clean_face's_outermost_heavy_atom_ang": -0.8, "binding_energy_eV": {"r²SCAN": 21.91, "HSE06": 21.93, "PBEsol": 21.58}, "shifts": [{"from": "the substrate's own line", "eV": {"r²SCAN": -0.2, "HSE06": -0.17, "PBEsol": -0.18}, "initial-state_part_in_r²SCAN_eV": -0.2, "final-state_part_in_r²SCAN_eV": 0.0}], "in_r²SCAN": {"bader_charge_without_and_with_the_hole_e": [2.6, 2.7], "correction_for_the_hole's_images_already_included_eV": 3.12}}, {"line": "O 1s", "atom": "O10", "which_is": "surface O bonded to 4 Hf", "atoms_like_it_with_itself": 1, "bond_lengths_ang": {"Hf": [2.07, 2.11, 2.26, 2.43]}, "height_over_the_clean_face's_outermost_heavy_atom_ang": -2.8, "binding_energy_eV": {"r²SCAN": 536.1, "HSE06": 536.13, "PBEsol": 536.2}, "shifts": [{"from": "the substrate's own line", "eV": {"r²SCAN": 0.05, "HSE06": 0.08, "PBEsol": 0.02}, "initial-state_part_in_r²SCAN_eV": 0.06, "final-state_part_in_r²SCAN_eV": -0.01}], "in_r²SCAN": {"bader_charge_without_and_with_the_hole_e": [-1.35, -0.82], "correction_for_the_hole's_images_already_included_eV": 2.99}}], "agreement_of_the_functionals": {"shifts_whose_sign_they_agree_on": 9, "shifts_whose_sign_they_disagree_on": 0, "other_shifts_within_0.1_eV_of_zero_in_one_or_more": 1, "their_mean_span": "0.03 eV, or 9% of the shifts' mean size"}, "clean_face's_top_atoms'_binding_energies_in_r²SCAN_eV": ["O bonded to 2 Hf, 0.3 Å deep: 535.15", "Hf bonded to 5 O, 0.9 Å deep: 22.14", "Hf bonded to 6 O, 1.1 Å deep: 21.97", "O bonded to 3 Hf, 1.7 Å deep: 536.33", "O bonded to 4 Hf, 2.0 Å deep: 536.36", "O bonded to 4 Hf, 2.6 Å deep: 536.13"], "structure": {"about": "In Å, with z along the outward normal. The atoms with lines are numbered, and the rest of the species and the slab's nearest atoms follow.", "cell_ang": [[10.179, 0.0, 0.0], [0.0, 10.368, 0.0], [0.0, 0.0, 25.0]], "atoms": ["Si1 0.00 0.00 0.00", "N2 0.63 -3.45 -0.65", "C3 1.41 -3.65 0.56", "N4 -0.06 1.81 -0.11", "N5 -0.60 -0.55 1.50", "C6 -2.01 -0.74 1.78", "Hf7 1.30 -3.34 -2.57", "O8 -0.94 -0.53 -1.19", "Hf9 0.25 2.58 -2.35", "O10 2.21 -4.34 -4.37", "H 1.42 -0.39 -0.04", "C 0.23 -0.59 2.69", "H -0.02 0.21 3.39", "H 1.28 -0.49 2.42", "H 0.10 -1.54 3.22", "H -2.59 -0.71 0.85", "H -2.41 0.04 2.45", "H -2.19 -1.71 2.26", "C -1.30 2.27 0.58", "C 1.09 2.46 0.58", "H -2.17 1.82 0.11", "H -1.38 3.35 0.48", "H -1.26 2.00 1.64", "H 1.04 3.55 0.41", "H 2.03 2.08 0.19", "H 1.03 2.30 1.66", "C -0.78 -3.48 -0.34", "H -1.39 -3.14 -1.19", "H -1.03 -2.78 0.46", "H -1.11 -4.49 -0.03", "H 1.15 -4.61 1.05", "H 2.47 -3.65 0.35", "H 1.19 -2.86 1.29", "O 1.48 -1.44 -3.12", "Hf -2.07 -0.15 -2.79", "O -0.99 4.00 -1.63", "O 1.59 4.03 -2.96", "O 3.18 -3.88 -1.92", "Hf 3.55 -3.20 -5.45", "O -0.36 -4.13 -3.55", "O 1.90 1.38 -2.00", "Hf 0.71 -5.68 -4.99", "O -0.52 1.07 -3.60", "O -3.15 1.22 -1.79", "O -0.69 3.51 -4.17", "O -3.52 -3.92 -1.84", "Hf 3.48 -5.68 -2.79", "Hf -2.10 -5.10 -2.66", "O 4.75 -4.32 -3.89", "O 1.88 -1.98 -5.82", "O 2.68 -4.01 -7.19", "O -0.03 -4.25 -6.28", "O 1.95 -7.07 -5.78", "Hf 2.97 -0.09 -2.71", "O -1.01 -1.49 -4.18", "O 4.13 -1.23 -1.55", "O 4.20 -1.74 -4.16"]}, "run_times": ["the ground state of a slab in VASP, in PBEsol and then r²SCAN and then HSE06, with its answer to a field (125 atoms): 1,590 s on 16 vCPUs (AMD EPYC).", "a core hole of a slab in VASP, in PBEsol and then r²SCAN and then HSE06, 10 runs (125 atoms): 1,213 to 1,911 s each on 16 vCPUs (AMD EPYC, Intel Xeon)."]}